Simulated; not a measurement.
{"formula": "MnGa2TeSe3", "space_group": "P1", "property": "magnetic ordering temperature, exchange couplings and magnons", "method": {"name": "r²SCAN+rVV10 fit to collinear orders' energies, with a classical Monte Carlo", "program": "The DFT code and UppASD 6.0.2", "known_error": "On insulators in our tests, it came within a quarter of the measured ordering temperature for 8 of 17, and was mostly too high."}, "notes": ["The couplings are from the energies of collinear orders, with the relaxed crystal held. 26 runs were made, in cells of up to 28 atoms. The k-meshes have 18 to 32 points.", "The Curie–Weiss temperature is much rougher than an ordering temperature, and can have the wrong sign where couplings compete.", "A coupling's neighbours are the number of such pairs that an atom of its first site has, on average.", "With the same couplings, quantum spins S would have mean-field and Curie–Weiss temperatures (S + 1)/S times as large as these classical ones.", "For Cr, Mn, Fe and Ni, r²SCAN's couplings are about 1.2 to 2.2 times too strong (judging by Alaei et al., arXiv:2504.15764). Classical spins order too low, which partly hides that in the temperature.", "The values leave out spin–orbit coupling.", "The remaining notes are on the crystal's structure and ground state.", "Without a U, the gap in r²SCAN+rVV10 of a compound with moments on an open d shell can be several times too narrow.", "r²SCAN+rVV10 can choose the wrong magnetic order, or give one to a crystal that really has none."], "caution": "Some of these results are doubtful; see the notes after them.", "values": {"neel_temperature_K": null, "mean_field_temperature_K": 25, "curie_weiss_temperature_K": -48, "model_keeps_the_order": true, "magnon_bandwidth_meV": null, "mean_spins_with_what_they_induce_μB": {"Mn": 5.0}, "chief_couplings": [{"pair": "Mn–Mn", "distance_Å": 5.72, "neighbours": 2, "spins": "opposed", "J_meV": -0.57}, {"pair": "Mn–Mn", "distance_Å": 5.82, "neighbours": 2, "spins": "parallel", "J_meV": -0.53}, {"pair": "Mn–Mn", "distance_Å": 6.79, "neighbours": 2, "spins": "parallel", "J_meV": -0.37}, {"pair": "Mn–Mn", "distance_Å": 6.84, "neighbours": 2, "spins": "opposed", "J_meV": -0.71}, {"pair": "Mn–Mn", "distance_Å": 6.9, "neighbours": 2, "spins": "opposed", "J_meV": -0.44}, {"pair": "Mn–Mn", "distance_Å": 6.92, "neighbours": 2, "spins": "parallel", "J_meV": -0.6}, {"pair": "Mn–Mn", "distance_Å": 8.1, "neighbours": 2, "spins": "opposed", "J_meV": -1.47}, {"pair": "Mn–Mn", "distance_Å": 8.23, "neighbours": 2, "spins": "opposed", "J_meV": -1.58}]}, "structure": {"cell": {"a": 5.723, "b": 5.824, "c": 6.787, "alpha": 113.96, "beta": 114.34, "gamma": 90.85}, "sites": [["Mn", "1a", 0, 0, 0], ["Ga", "1a", 0.5281, 0.4875, 0.012], ["Ga", "1a", 0.7842, 0.2587, 0.5209], ["Te", "1a", 0.3974, 0.8602, 0.2925], ["Se", "1a", 0.156, 0.1219, 0.7491], ["Se", "1a", 0.626, 0.6048, 0.7459], ["Se", "1a", 0.9085, 0.3944, 0.2776]], "relaxed_in": "r²SCAN+rVV10", "starting_structure": "a calculated one from the Open Quantum Materials Database"}, "ground_state": {"method": "r²SCAN+rVV10", "program": "dft", "energy_above_hull_meV_per_atom": 15, "magnetic_order": "antiferromagnetic"}, "notes_on_the_results": {"notes": ["They are fitted to E = −Σ J e·e over pairs of unit vectors, so a positive J favours parallel spins. There are 8 couplings, out to 8.2 Å, which take in those of longer bonds. The fit misses the energies by 0.28 meV per spin, where those energies span 9.9 meV per spin. So large a misfit could hide weak couplings that matter, so the results are rough.", "All of one atom's couplings add up to: Mn +6.56 meV. In such a sum each counts as positive where it favours this order. In the model, parallel spins lie 9.5 meV per spin above this order, with the structure held.", "Cooled in UppASD, the model ends in a spiral or canted state, 0.01 meV per spin below this order. That gain is only 0.3% of the cooled state's energy. In that state the Mn–Mn pairs at 6.84 Å that are opposed in this order have a mean cosine of −0.83, and the Mn–Mn pairs at 6.92 Å that are parallel in this order have a mean cosine of +0.77. That is so near to this order that it counts as the same.", "In a classical Monte Carlo (UppASD) it orders at 15 K, against 25 K in mean field. In one direction the order has next to no stiffness, so the Monte Carlo's figure depends much on the shape of the sample that was simulated, and isn't given as a value.", "Since this order isn't stable in the model, it has no magnons."]}, "run_times": {"this_property": ["r²SCAN+rVV10 single point, 26 runs (spin-polarised): from 9 s (14 atoms, 32 k-points) to 45 s (28 atoms, 18 k-points) on 16 vCPUs (AMD EPYC), summing to 8.5 min.", "UppASD, classical Heisenberg Monte Carlo temperature scan with the model's ground state (2 spins and 16 couplings per cell, supercells of some thousands of spins): 5.7 min on 16 vCPUs (AMD EPYC).", "Together these used 3.8 vCPU-hours."]}}